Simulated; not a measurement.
{"formula": "ZrNbW6", "space_group": "P4/mmm", "property": "electric field gradients and quadrupole couplings", "method": {"name": "r²SCAN", "program": "dft", "known_error": "In our tests on 74 crystals, 83 quadrupole couplings of various elements lay typically 10% from the measured ones, and within 25% four times in five, though small ones can be far off."}, "notes": ["The gradients are for atoms at rest. Vzz is the tensor's principal value of largest size. A coupling is the size of eQVzz/h, for the isotope's tabulated quadrupole moment Q (Stone, IAEA, INDC(NDS)-0833, 2021). A site's number counts its element's sites in the structure's order.", "Spin–orbit coupling is left out, which can move the gradients at and beside W. In our tests it moved some heavy elements' by next to nothing, and Bi's in Bi₂Se₃ by over half.", "We haven't compared a gradient at W1, W2 and W3 with measurement, so the known error doesn't cover it."], "caution": "Some of these results are doubtful; see the notes after them.", "values": {"sites": {"Zr": {"Vzz_1e21_V_per_m2": 0.64, "asymmetry": 0.0, "isotope": "91Zr", "quadrupole_coupling_size_MHz": 2.74, "highest_NQR_line_MHz": 0.822}, "Nb": {"Vzz_1e21_V_per_m2": -0.69, "asymmetry": 0.0, "Vzz_axis": "along c", "isotope": "93Nb", "quadrupole_coupling_size_MHz": 5.33, "highest_NQR_line_MHz": 0.889}, "W1": {"Vzz_1e21_V_per_m2": -3.04, "asymmetry": 0.0}, "W2": {"Vzz_1e21_V_per_m2": 2.89, "asymmetry": 0.0}, "W3": {"Vzz_1e21_V_per_m2": -4.47, "asymmetry": 0.9}}}, "structure": {"cell": {"a": 4.546, "c": 6.433}, "sites": [["Zr", "1a", 0, 0, 0], ["Nb", "1d", 0.5, 0.5, 0.5], ["W", "1b", 0, 0, 0.5], ["W", "1c", 0.5, 0.5, 0], ["W", "4i", 0, 0.5, 0.254]], "relaxed_in": "r²SCAN", "starting_structure": "a calculated one from the Open Quantum Materials Database"}, "ground_state": {"method": "r²SCAN", "program": "dft", "energy_above_hull_meV_per_atom": 106, "magnetic_order": "none"}, "notes_on_the_results": {"notes": ["By Löwdin's projections, Nb's d orbitals hold 4.41 electrons, and dxy + dx²−y² − (dxz + dyz)/2 − dz² is −0.02, with z along the axis of Vzz. These counts move charge from anions to cations, so they compare only between sites with like neighbours, and to about 0.03 electron. A positive imbalance makes Vzz more positive, but uneven p orbitals, which aren't counted, often outweigh it.", "At Zr, W1, W2 and W3, a coarser mesh of k-points may change the gradient by up to a quarter, or by 0.04 × 10²¹ V/m² where it is small.", "Where the asymmetry is near 1, Vzz's sign and axis say little."]}, "run_times": {"this_property": ["r²SCAN single point with electric field gradients (8 atoms, 2,916 k-points): 19 s on 16 vCPUs (Intel Xeon).", "r²SCAN single point with electric field gradients (8 atoms, 1,372 k-points): 37 s on 4 vCPUs (Intel Xeon).", "r²SCAN single point (8 atoms, 640 k-points): 32 s on 4 vCPUs (Intel Xeon).", "Together these used 9.7 vCPU-minutes."]}}